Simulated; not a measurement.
{"formula": "RbBiCr4O14", "space_group": "P2_1/c", "property": "point defect", "of": {"defect": "interstitial Cr"}, "method": {"name": "r²SCAN supercell at one k-point, searched from several starting structures in PBEsol, relaxed in VASP, given its energies by single points in our DFT code, corrected for its size, and set against HSE06's band edges", "program": "VASP 6.6.1 for the supercells' structures, with our DFT code for their energies, our DFT code for the band edges and the permittivity, and pydefect 0.10.1 for the correction", "known_error": "This sort of defect wasn't checked systematically, but donors' levels deeper than 0.1 eV were 0.4 eV from measured ones on average, and anion vacancies' 0.6 eV; formation energies were 0.5 eV off for Schottky and Frenkel pairs, nearly all in halides, and a like calculation of neutral oxygen vacancies was 0.8 eV off. All those tests but the oxygen vacancies' had VASP's energies for the supercells, and not our DFT code's. The cells weren't relaxed again in our DFT code, which would usually change the energies only slightly. A capture's relaxation and emission peak are more sensitive to that."}, "notes": ["Charges from +6 to 0 were calculated, in a supercell of 160 atoms whose images lie 12.0 Å apart. There, at one mean-value k-point, away from Γ, VASP relaxed 39 defect structures with PBEsol, and then, with r²SCAN, the best at each charge that the defect held. A relaxation stops, often at its first step in the second functional, once it is predicted to gain under 4 meV more in the first or 8 meV in the second, and that gain is counted. One that runs out of steps may have up to 50 meV left. The size correction (after Kumagai and Oba) uses a static permittivity of 8 to 22 by axis."], "structure": {"cell": {"a": 8.88, "b": 17.04, "c": 8.3, "beta": 91.71}, "sites": [["Rb", "4e", -0.0029, 0.1234, 0.2639], ["Bi", "4e", 0.4913, 0.1245, 0.2911], ["Cr", "4e", 0.2341, 0.0518, 0.6315], ["Cr", "4e", 0.2695, 0.7033, 0.8377], ["Cr", "4e", 0.2846, 0.1845, 0.9159], ["Cr", "4e", 0.2984, 0.5589, 0.5871], ["O", "4e", 0.0566, 0.0476, 0.6387], ["O", "4e", 0.1267, 0.7066, 0.9466], ["O", "4e", 0.126, 0.2217, 0.8736], ["O", "4e", 0.1637, 0.5176, 0.4907], ["O", "4e", 0.2243, 0.6444, 0.6706], ["O", "4e", 0.2794, 0.1, 0.4705], ["O", "4e", 0.3035, 0.5369, 0.1335], ["O", "4e", 0.2933, 0.1607, 0.1086], ["O", "4e", 0.308, 0.7071, 0.2755], ["O", "4e", 0.3096, 0.1007, 0.7994], ["O", "4e", 0.3663, 0.5016, 0.7269], ["O", "4e", 0.4099, 0.6643, 0.9348], ["O", "4e", 0.4172, 0.2449, 0.8711], ["O", "4e", 0.4299, 0.5839, 0.4642]], "relaxed_in": "r²SCAN", "starting_structure": "a measured one from the Crystallography Open Database"}, "values": {"host_band_gap_eV": 3.42, "stable_charges": [5, 4, 2, 1, 0], "further_charges_may_be_stable": true, "transition_levels": [{"charges": "+5/+4", "above_valence_band_eV": 1.1, "below_conduction_band_eV": 2.32}, {"charges": "+4/+2", "above_valence_band_eV": 1.57, "below_conduction_band_eV": 1.85}, {"charges": "+2/+1", "above_valence_band_eV": 1.93, "below_conduction_band_eV": 1.5}, {"charges": "+1/0", "above_valence_band_eV": 2.91, "below_conduction_band_eV": 0.51}], "formation_energy_with_fermi_level_at_valence_band_top_eV": {"+6": -4.51, "+5": -4.99, "+4": -3.89, "+3": -2.3, "+2": -0.75, "+1": 1.18, "0": 4.09}, "formation_energy_with_fermi_level_in_mid_gap_eV": 2.68, "growth_for_these_energies": {"chemical_potentials_from_elements_at_0_K_eV": {"Cr": -6.7}, "in_equilibrium_with": ["solid Bi₂Cr₄O₁₅", "solid RbCr₃O₈ from the Materials Project", "solid RbBiCr₂O₈ from the Materials Project"]}, "unpaired_electrons": {"+5": 1, "+4": 2, "+2": 4, "+1": null, "0": null}, "capture_of_a_carrier": {"charge_before": 4, "captures": "electron", "zero_phonon_line_eV": 1.84, "relaxation_energy_eV": 0.57, "mean_phonon_energy_meV": 65, "huang_rhys_factor": 8.8, "classical_barrier_to_nonradiative_capture_eV": 0.7, "emission_peak_if_radiative_eV": 1.27, "emission_width_at_300_K_eV": 0.49}}, "ground_state": {"method": "r²SCAN", "program": "our DFT code", "energy_above_hull_meV_per_atom": 1, "magnetic_order": "none"}, "notes_on_the_results": {"notes": ["Aligned by the mean electrostatic potential, HSE06's valence-band top lies 0.57 eV below r²SCAN's, and its conduction-band bottom 0.41 eV above r²SCAN's, whose gap is 2.44 eV with the supercell's settings. These values leave out spin–orbit coupling, which narrows the ground state's gap by 0.06 eV. Unless it is said below, a deep level stays put while those edges move, so its depth changes by that edge's shift.", "The formation energies and levels are from single points in our DFT code with r²SCAN, at the same k-point, on the structures that VASP relaxed: the perfect cell's and the defect's at charges of +6, +5, +4, +3, +2, +1 and 0. The elements' energies are our DFT code's too, as the chemical potentials are. The structures, the spins, the orbitals that decide which states count and the relaxation that follows a capture are VASP's. So are r²SCAN's own gap and band edges above, and the energy by which the perfect crystal traps a carrier, which therefore compares only roughly with the energies here.", "The level (+4/+2) takes more than one electron at once, but there the charge +3 lies 0.01 eV higher, so near that a negative U isn't shown.", "At a charge of +4, with two unpaired electrons and 73% of the atoms' spin on two Cr, it has 3 O at 1.57 to 1.82 Å, and one O atom has moved 1.6 Å towards it. At a charge of +5, with one unpaired electron and 72% of the atoms' spin on one Cr, it has 4 O at 1.55 to 1.88 Å, and one O atom has moved 1.6 Å towards it. At a charge of +2, with four unpaired electrons and 49% of the atoms' spin on one Cr, it has 5 O at 1.80 to 2.02 Å, and 2 O atoms have moved 1.3 to 1.4 Å off their sites. At a charge of +1, with five unpaired electrons and 89% of the atoms' spin on four Cr, it has 5 O at 1.78 to 2.06 Å, and 2 O atoms have moved 1.4 to 1.5 Å off their sites. At a charge of 0, with two unpaired electrons and 88% of the atoms' spin on five Cr, it has 4 O at 1.75 to 1.79 Å, and 2 O atoms have moved 1.3 to 1.5 Å off their sites.", "By these energies the crystal can't form from O₂ at 1000 K and 1 bar (−1.10 eV for O), so the growth that needs the least of that gas is taken, whether or not it is the best. From its element at 0 K, whatever else that would form, it costs 6.70 eV less.", "At a charge of +4 the defect can capture an electron from the conduction-band bottom, which frees 1.84 eV. The atoms then move, and give 0.57 eV to phonons, so the emission peaks at 1.27 eV. Of that relaxation, 0.23 eV is the correction for the cell's size, mostly for the ions' polarisation beyond it. The motion and its forces are only those within the cell. By the forces that set off that motion, the phonons' mean energy is 65 meV, and so the Huang–Rhys factor is 8.8. That makes the band 0.45 eV wide at half its height in the cold, and 0.49 eV at 300 K. The two states' parabolas cross 0.70 eV up, which is the classical barrier to capture without light. Any error in HSE06's gap passes into these energies. This capture is at the level (+4/+3), 1.59 eV above the valence-band top and 1.84 eV below the conduction-band bottom. That isn't among the levels above, since the state at a charge of +3 misses being stable by 0.01 eV where it comes nearest. In that state, with three unpaired electrons and 68% of the atoms' spin on three Cr, it has 4 O at 1.57 to 1.85 Å, and one O atom has moved 1.5 Å towards it. Stiff modes rule the phonons' mean energy, so the Huang–Rhys factor is a lower bound. This isn't the light of a transition within Cr's own d or f shells, which wasn't calculated. The electron is taken from its band's edge, though by this method it first traps itself in this crystal, by 0.63 eV, which would lower the zero-phonon line by as much. In our tests in GaN, this method's emission peaks were 0.15 to 0.9 eV too low.", "Where Cr has a partly filled d or f shell, its levels are less sure, since r²SCAN misplaces such a shell. The spin isn't settled, since with three unpaired electrons the charge of +1 lies only about 0.05 eV higher than with five; and with four unpaired electrons the charge of 0 lies only about 0.05 eV higher than with two. At a charge of +6 a state with two unpaired electrons lay lowest in PBEsol, but had some of its charge in a band. So the one that was kept, with no unpaired electrons, may be an excited state, and that charge more stable than it seems. No run was made at a negative charge, since the search stops where PBEsol shows no level of the defect's own for more electrons, so such a state isn't ruled out. At a charge of +5 the correction for the cell's size is 2.6 eV. It takes the charge as a point, and hasn't been tested here at so high a charge, so what rests on that state is less sure than usual.", "With the Fermi level less than 1.00 eV above the valence-band top its energy is below zero, so it would form until it had pushed the Fermi level back.", "The size correction reaches 3.7 eV, so the energy at a charge of +6, +5 and +4 is less sure. Only its likeliest places were calculated, so a lower one may have been missed. Only the nearest neighbours are listed, so longer bonds may be left out. In such a compound of Bi and Cr, HSE06's gap may be too wide as well as too narrow, and the levels' depths err with it. The edges' error also passes into the formation energies of charged states, and of those with a shallow or localised carrier.", "The remaining notes are on the crystal's structure and ground state.", "Without spin–orbit coupling, a wide gap in r²SCAN of an oxide of Bi is typically within about 10% of the measured edge of absorption."]}, "run_times": {"this_property": ["Our DFT code, r²SCAN single point (80 atoms, 8 k-points): 13 s on 16 vCPUs (AMD EPYC).", "Our DFT code, HSE06 single point with band energies (80 atoms, 4 k-points, bands at 3 k-points): 6.7 min on 32 vCPUs (AMD EPYC).", "Our DFT code, r²SCAN single point with band energies (80 atoms, 16 k-points, bands at 4 k-points): 65 s on 16 vCPUs (Intel Xeon).", "Our DFT code, r²SCAN DFPT Γ-point phonons, permittivity and Born charges with their ground state (80 atoms, 18 k-points, further k-points of its own for the field's response): 21 min on 16 vCPUs (AMD EPYC).", "pydefect, finite-size charge corrections, 49 runs: 2 to 6 s each on 4 vCPUs, summing to 2.7 min.", "Our DFT code, r²SCAN single point, 8 runs (1 k-point): from 1.7 min (160 atoms) to 9.8 min (161 atoms, spin-polarised, charged cell) on 4 vCPUs (Intel Xeon), summing to 51 min.", "Its runs, timed or not, include those on the perfect crystal, and any on an element, but not those behind its hull of competing phases."]}}